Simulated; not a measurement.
{"title": "Ga(CH₃)₃(g) → Ga(CH₃)₂* + CH₃*, at two bonded surface atoms (bare In and bare N) on InN(10-10)", "sort": "dissociative adsorption", "process": "epitaxy on InN from the vapour, or its doping, pretreatment or contamination", "equation": "Ga(CH₃)₃(g) → Ga(CH₃)₂* + CH₃*", "surface": "InN(10-10): the unreconstructed m-plane. It is clean. The site is two bonded surface atoms (In and N), which are bare. In the equation, * marks a group on the surface.", "molecules": ["trimethylgallium"], "series": [{"series": "dissociative adsorption, as the crystal changes (reaction: Ga(CH₃)₃(g) → Ga(CH₃)₂* + CH₃*; face: (10-10); cover of the other sites: none; site: two bonded surface atoms)", "what_changes": "the crystal", "here": "InN, at two bonded surface atoms (bare In and bare N)"}, {"series": "dissociative adsorption, as the face changes (reaction: Ga(CH₃)₃(g) → Ga(CH₃)₂* + CH₃*; crystal: InN; cover of the other sites: none)", "what_changes": "the face", "here": "(10-10), at two bonded surface atoms (bare In and bare N)"}, {"series": "dissociative adsorption, as the reaction changes (crystal: InN; face: (10-10); cover of the other sites: none; at two bonded surface atoms (bare In and bare N))", "what_changes": "the reaction", "here": "Ga(CH₃)₃(g) → Ga(CH₃)₂* + CH₃*"}, {"series": "dissociative adsorption, as the site changes (reaction: Ga(CH₃)₃(g) → Ga(CH₃)₂* + CH₃*; crystal: InN; face: (10-10); cover of the other sites: none)", "what_changes": "the site", "here": "at two bonded surface atoms (bare In and bare N)"}], "method": {"slab": "The slab has 6 atomic layers, and was built at the bulk's r²SCAN+rVV10 lattice constants. Its lowest two layers are held, as is the underside's ending of H. The top's reconstruction and cover were chosen, and weren't tested against others. For this record DFT relaxed all but the 48 held atoms of the slab's 112 (In₄₈N₄₈H₁₆), in a periodic cell of 14.15 by 11.41 Å at 90° (1.61 nm²) that is 27.5 Å high.", "dft": "Plane-wave PAW DFT in our DFT code, with a cutoff of 510 eV (around which the plane waves fade out), a 2×2 mesh of k-points shifted from Γ by 0.5 and 0.5 of a step, Gaussian smearing of 0.02 eV and a dipole correction. Each gas is one molecule in a box, at the same cutoff. Structures were converged on r²SCAN+rVV10's own forces, to 0.03 eV/Å unless a doubt says otherwise, by our optimiser, in which a learned potential only chooses the next point. Each energy is then a single point with a search for lower electronic states, magnetic ones included. The values in HSE06-D3(BJ), rev-vdW-DF2 and RPBE are such single points on r²SCAN+rVV10's structures, and not those methods' own minima or saddles. RPBE has no dispersion term, so can put a state that dispersion binds, as it does a large adsorbed molecule, far too high.", "search": "Paths were searched with the potential PET-MAD (PET-MAD-S 1.6, learned from r²SCAN without spin), with D3(BJ) added. From 2 choices of reacting atoms it relaxed 98 poses with the bonds half made, tried to climb from 13 of them to saddles, and drove the bonds from 10 other starts, and found 5 paths, repeats included. The choices were of these sorts: Ga(CH₃)₂ goes to the In atom and CH₃ to the N atom; Ga(CH₃)₂ goes to the N atom and CH₃ to the In atom. 2 of the lowest paths were then tried in DFT. The record gives one that runs downhill from the gas if there is one, and otherwise the lowest, preferring those without side reactions. Each saddle has a negative curvature in DFT, and was followed down on both sides. A lower path, or another reaction altogether, may exist. Any barrier between the gas and the path's start wasn't searched for in DFT.", "zero_point_terms": "They are harmonic, from the vibrations of 19 atoms at and around the reacting bonds, with all the others held. Each is for r²SCAN+rVV10's own states, and needn't suit a method whose value is between others.", "warnings": "The optimiser's points go through the program's interface for dynamics, which can warn of a trajectory's energy whenever the search jumps to an unrelated structure. A real change of electronic state at a given structure shows against its single point, and is then listed as a doubt."}, "known_errors": ["This sort of step missed our check against measurements. Against 3 measured activation energies of hydrides' and HCl's sticking on Si(001) and Ge(001), with zero-point terms added and the lowest of our mechanisms for each, r²SCAN+rVV10 was off by 0.33 eV on average (98% of their mean size), and too low in each. On the same structures the error was 0.26 eV (77%) in HSE06-D3(BJ), 0.21 eV (62%) in rev-vdW-DF2, 0.19 eV (57%) in RPBE. An apparent activation energy of sticking is only a rough measure of the saddle's energy from the gas.", "In 94 random steps of this kind, a second search with two to four times the tries found a path more than 0.1 eV lower, or one with no barrier, in 6, where barriers averaged 1.0 eV. Six slower ones hadn't ended, and neither search can find a mechanism that wasn't among its routes.", "On our structures, mostly of non-metals, VASP's single points repeated 133 of r²SCAN+rVV10's barriers to 0.008 eV on average (1% of their mean size), and 159 reaction energies to 0.012 eV (1%). A finer k-mesh moved such values by under 0.01 eV on average (under 1%), and by 0.17 eV at most.", "Energies are electronic ones, extrapolated to no smearing, with no zero-point, thermal or entropy terms and no spin–orbit coupling. They hold for this slab and coverage, and the slab's size wasn't varied for this case."], "reacting_bonds": {"site_and_mechanism": "Ga(CH₃)₂ goes to the N atom and CH₃ to the In atom", "bonds_to_form": ["Ga113–N6", "C114–In2"], "bonds_to_break": ["Ga113–C114"]}, "outcome": "One saddle was found on the path.", "values": [{"quantity": "barrier", "definition": "The energy of the saddle less that of the path's start.", "eV": {"r²SCAN+rVV10": 0.07, "HSE06-D3(BJ)": 0.06, "rev-vdW-DF2": 0.07, "RPBE": 0.06}, "agreement": "The slab's 3 methods with dispersion span 0.01 eV.", "zero_point_term_to_add_eV": {"r²SCAN+rVV10": -0.03}}, {"quantity": "saddle's energy from the gas", "definition": "The energy of the saddle less that of the reactants apart. It's negative where the saddle lies below the gas's level.", "eV": {"r²SCAN+rVV10": -1.86, "HSE06-D3(BJ)": -1.97, "rev-vdW-DF2": -1.45, "RPBE": -0.37}, "agreement": "The slab's 3 methods with dispersion agree on the sign, and span 0.52 eV, or 28% of r²SCAN+rVV10's value. RPBE, without dispersion, has the same sign as r²SCAN+rVV10.", "zero_point_term_to_add_eV": {"r²SCAN+rVV10": 0.02}}, {"quantity": "reverse barrier", "definition": "The energy of the saddle less that of the path's end.", "eV": {"r²SCAN+rVV10": 0.72, "HSE06-D3(BJ)": 0.77, "rev-vdW-DF2": 0.81, "RPBE": 0.92}, "agreement": "The slab's 3 methods with dispersion span 0.09 eV, or 13% of r²SCAN+rVV10's value.", "zero_point_term_to_add_eV": {"r²SCAN+rVV10": -0.04}}, {"quantity": "adsorption energy", "definition": "The energy of the path's start less that of the reactants apart. It's negative where the gas binds, before it reacts. Only places near the reacting sites were searched.", "eV": {"r²SCAN+rVV10": -1.93, "HSE06-D3(BJ)": -2.03, "rev-vdW-DF2": -1.52, "RPBE": -0.43}, "agreement": "The slab's 3 methods with dispersion agree on the sign, and span 0.51 eV, or 26% of r²SCAN+rVV10's value. RPBE, without dispersion, has the same sign as r²SCAN+rVV10.", "zero_point_term_to_add_eV": {"r²SCAN+rVV10": 0.04}}, {"quantity": "reaction energy", "definition": "The energy of the path's end less that of the reactants apart. It's negative where the step releases energy. The product is the minimum in which this path ends, and may not be the lowest.", "eV": {"r²SCAN+rVV10": -2.57, "HSE06-D3(BJ)": -2.74, "rev-vdW-DF2": -2.26, "RPBE": -1.3}, "agreement": "The slab's 3 methods with dispersion agree on the sign, and span 0.48 eV, or 19% of r²SCAN+rVV10's value. RPBE, without dispersion, has the same sign as r²SCAN+rVV10.", "zero_point_term_to_add_eV": {"r²SCAN+rVV10": 0.06}}], "rate_constants": {"about": "log₁₀ of rates in s⁻¹ over one saddle at one site, by harmonic transition-state theory. Each takes its method's energies, and r²SCAN+rVV10's quantum vibrations of the atoms that the zero-point terms cover, with those under 50 cm⁻¹ raised to that. The spread is that of the methods with dispersion. It isn't the whole error, since tunnelling, other paths, anharmonic motion and the other atoms' entropy are left out. None is given where a barrier is too low for the theory, or from a molecule that the method binds by under 3kT. They haven't been checked against measurements, and aren't rates of growth or etching.", "tables": [{"of": "Backwards from the path's end over the saddle.", "rates": [{"celsius": 400, "log10_per_second": {"r²SCAN+rVV10": 6.7, "HSE06-D3(BJ)": 6.3, "rev-vdW-DF2": 6.0, "RPBE": 5.2}, "spread_in_decades": 0.7}, {"celsius": 550, "log10_per_second": {"r²SCAN+rVV10": 7.6, "HSE06-D3(BJ)": 7.3, "rev-vdW-DF2": 7.0, "RPBE": 6.4}, "spread_in_decades": 0.6}, {"celsius": 700, "log10_per_second": {"r²SCAN+rVV10": 8.3, "HSE06-D3(BJ)": 8.0, "rev-vdW-DF2": 7.8, "RPBE": 7.2}, "spread_in_decades": 0.5}]}]}, "notes": ["In the potential, 2 of the 5 paths that were found reached the product with no saddle."], "states": {"about": "All of these are r²SCAN+rVV10's, unless a key names another method. An atom's number is its place in the cell, and a bonded neighbour is any atom within about 1.3 times the sum of the covalent radii, which at a saddle can be a mere contact. Energies count from the surface before the step, with any arriving gas far away. An imaginary wavenumber is from DFT's curvature along a direction that the optimiser's model gave, so its size is a lower limit. A slab's gap and edges are those of the whole thin slab at its k-points, surface states and underside included, so they aren't the material's own. Those points omit Γ, so they can overstate even the slab's gap, and serve only to compare states. Where a molecule has no bound empty level, its LUMO is a state of its box. The dipole is the whole cell's, and is positive where its positive end is on top.", "in_order": [{"state": "the surface before the step", "is": "a minimum", "bonded_neighbours_Å": {"In2": "N6 2.04, N23 2.12, N22 2.12", "N6": "In2 2.04, In27 2.11, In26 2.11"}, "bader_charges_e": {"In2": 1.42, "N6": -1.45}, "gap_eV": {"r²SCAN+rVV10": 1.18, "HSE06-D3(BJ)": 1.79}, "band_edges_from_the_vacuum_eV": {"r²SCAN+rVV10": {"highest_filled": -5.41, "lowest_empty": -4.24}, "HSE06-D3(BJ)": {"highest_filled": -5.73, "lowest_empty": -3.94}}, "dipole_e_Å": 0.52}, {"state": "the arriving gas", "is": "a molecule of GaC₃H₉", "lengths_Å": {"Ga113–C114": 1.96}, "bonded_neighbours_Å": {"Ga113": "C118 1.96, C114 1.96, C122 1.96", "C114": "H116 1.09, H117 1.09, H115 1.09, Ga113 1.96"}, "bader_charges_e": {"Ga113": 1.31, "C114": -0.41}, "homo_lumo_gap_eV": {"r²SCAN+rVV10": 5.45, "HSE06-D3(BJ)": 6.18}}, {"state": "the path's start", "is": "a minimum", "energy_eV": -1.93, "lengths_Å": {"Ga113–N6": 2.04, "C114–In2": 3.5, "Ga113–C114": 2.0}, "bonded_neighbours_Å": {"In2": "N6 2.08, N22 2.10, N23 2.10", "N6": "Ga113 2.04, In2 2.08, In27 2.15, In26 2.15", "Ga113": "C122 2.00, C114 2.00, C118 2.03, N6 2.04", "C114": "H116 1.09, H115 1.09, H117 1.10, Ga113 2.00"}, "bader_charges_e": {"In2": 1.5, "N6": -1.53, "Ga113": 1.39, "C114": -0.42, "sum over the atoms from the gas": -0.09}, "gap_eV": {"r²SCAN+rVV10": 1.18, "HSE06-D3(BJ)": 1.81}, "dipole_e_Å": 0.39}, {"state": "the saddle", "is": "a saddle", "energy_eV": -1.86, "lengths_Å": {"Ga113–N6": 2.02, "C114–In2": 2.81, "Ga113–C114": 2.07}, "angles_deg": {"C114–Ga113–N6": 101, "Ga113–C114–In2": 74}, "imaginary_wavenumber_per_cm": 45, "bonded_neighbours_Å": {"In2": "N6 2.09, N22 2.10, N23 2.12", "N6": "Ga113 2.02, In2 2.09, In27 2.12, In26 2.14", "Ga113": "C122 1.99, C118 1.99, C114 2.07, N6 2.02", "C114": "H115 1.10, H116 1.10, H117 1.11, Ga113 2.07"}, "bader_charges_e": {"In2": 1.54, "N6": -1.56, "Ga113": 1.39, "C114": -0.45, "sum over the atoms from the gas": -0.11}, "gap_eV": {"r²SCAN+rVV10": 1.2, "HSE06-D3(BJ)": 1.82}, "dipole_e_Å": 0.4}, {"state": "the path's end", "is": "a minimum", "energy_eV": -2.57, "lengths_Å": {"Ga113–N6": 1.88, "C114–In2": 2.17, "Ga113–C114": 3.58}, "bonded_neighbours_Å": {"In2": "C114 2.17, N23 2.18, N22 2.19, N6 2.22", "N6": "Ga113 1.88, In26 2.15, In27 2.16, In2 2.22", "Ga113": "N6 1.88, C122 1.95, C118 1.98", "C114": "H117 1.09, H115 1.09, H116 1.09, In2 2.17"}, "bader_charges_e": {"In2": 1.47, "N6": -1.59, "Ga113": 1.36, "C114": -0.39, "sum over the atoms from the gas": 0.14}, "gap_eV": {"r²SCAN+rVV10": 1.22, "HSE06-D3(BJ)": 1.85}, "dipole_e_Å": 0.64}]}, "structures": {"about": "Positions in Å of the reacting groups and the atoms that hold them, with the vacuum along +z. The slab is periodic in its plane, so two bonded atoms may be printed a cell apart. The minima and saddles are r²SCAN+rVV10's.", "the path's start": "In2 5.30 2.88 14.52; N6 5.31 4.94 14.82; N22 3.51 2.11 13.77; N23 7.10 2.11 13.77; In26 3.54 5.68 13.85; In27 7.08 5.68 13.85; Ga113 5.31 5.04 16.86; C114 3.69 4.01 17.41; H115 3.65 3.90 18.50; H116 2.76 4.47 17.07; H117 3.73 2.98 17.02; C118 5.25 7.07 17.00; H119 5.23 7.57 17.96; H120 6.18 7.36 16.48; H121 4.34 7.34 16.45; C122 6.98 4.14 17.47; H123 7.00 4.05 18.56; H124 7.02 3.11 17.08; H125 7.89 4.65 17.14", "the saddle": "In2 5.27 2.89 14.61; N6 5.34 4.97 14.77; N22 3.51 2.11 13.76; N23 7.07 2.12 13.81; In26 3.54 5.67 13.85; In27 7.10 5.68 13.84; Ga113 5.30 4.92 16.79; C114 4.08 3.29 17.13; H115 4.11 3.18 18.22; H116 3.04 3.51 16.84; H117 4.31 2.26 16.79; C118 4.54 6.71 17.24; H119 4.41 6.92 18.30; H120 5.26 7.46 16.87; H121 3.58 6.86 16.74; C122 7.08 4.43 17.52; H123 7.03 4.39 18.61; H124 7.36 3.41 17.19; H125 7.89 5.10 17.22", "the path's end": "In2 5.31 2.80 14.98; N6 5.30 5.02 14.85; N22 3.59 2.17 13.79; N23 7.03 2.16 13.80; In26 3.52 5.64 13.82; In27 7.10 5.63 13.82; Ga113 5.34 5.70 16.61; C114 5.22 2.15 17.05; H115 6.19 2.26 17.54; H116 4.48 2.72 17.62; H117 4.94 1.10 17.05; C118 3.85 6.88 17.17; H119 3.69 6.77 18.24; H120 4.07 7.94 17.00; H121 2.93 6.60 16.64; C122 6.87 5.34 17.77; H123 6.58 4.62 18.54; H124 7.71 4.94 17.20; H125 7.18 6.26 18.27"}, "run_times": ["relaxations with the learned potential PET-MAD and D3(BJ) (112 atoms): 45 s on 8 vCPUs (AMD EPYC).", "search for the step's paths with the learned potential PET-MAD and D3(BJ) (125 atoms): 3,293 s on 16 vCPUs (AMD EPYC).", "r²SCAN+rVV10 relaxation in our DFT code, with the learned potential PET-MAD choosing the steps, 2 runs (112 to 125 atoms): 90 to 346 s each on 16 vCPUs (AMD EPYC).", "r²SCAN+rVV10 single point in our DFT code, with a search for lower electronic states, 5 runs (112 to 125 atoms): 135 to 368 s each on 16 vCPUs (AMD EPYC, Intel Xeon).", "r²SCAN+rVV10 relaxation of a molecule in our DFT code, with the learned potential PET-MAD choosing the steps (13 atoms): 19 s on 8 vCPUs (AMD EPYC).", "r²SCAN+rVV10 single point of a molecule in our DFT code, with a search for lower electronic states (13 atoms): 30 s on 8 vCPUs (AMD EPYC).", "r²SCAN+rVV10 search for saddles and their ends in our DFT code, with the learned potential PET-MAD choosing the steps (125 atoms): 2,832 s on 16 vCPUs (AMD EPYC).", "rev-vdW-DF2 single point of a molecule in our DFT code, with a search for lower electronic states (13 atoms): 15 s on 8 vCPUs (AMD EPYC).", "RPBE single point of a molecule in our DFT code, with a search for lower electronic states (13 atoms): 14 s on 8 vCPUs (AMD EPYC).", "HSE06-D3(BJ) single point of a molecule in our DFT code, with a search for lower electronic states (13 atoms): 25 s on 8 vCPUs (AMD EPYC).", "rev-vdW-DF2 single point in our DFT code, with a search for lower electronic states (112 atoms): 104 s on 16 vCPUs (AMD EPYC).", "RPBE single point in our DFT code, with a search for lower electronic states (112 atoms): 97 s on 16 vCPUs (AMD EPYC).", "HSE06-D3(BJ) single point in our DFT code, with a search for lower electronic states (112 atoms): 27 s on one H100.", "rev-vdW-DF2 single points on 3 structures in our DFT code, with a search for lower electronic states (125 atoms): 1,156 s on 16 vCPUs (Intel Xeon).", "RPBE single points on 3 structures in our DFT code, with a search for lower electronic states (125 atoms): 412 s on 16 vCPUs (AMD EPYC).", "HSE06-D3(BJ) single points on 3 structures in our DFT code, with a search for lower electronic states (125 atoms): 103 s on one H100.", "r²SCAN+rVV10 force constants by finite differences in our DFT code, 4 runs (112 to 125 atoms): 878 to 2,574 s each on 16 vCPUs (AMD EPYC).", "r²SCAN+rVV10 force constants by finite differences in our DFT code (13 atoms): 217 s on 8 vCPUs (AMD EPYC)."]}